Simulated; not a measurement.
{"material": "amorphous SiO₂/largely crystalline HfO₂ with an oxide layer of 75% Pa and 25% In", "family": "dipole layers between amorphous silica and largely crystalline hafnia", "design": {"dopant": "In", "codopant": "Pa", "share": 75}, "added_cations_1e14_per_cm2": {"In": 1.81, "Pa": 5.44}, "method": "Learned potentials made this structure. NEP89 quenched the two films, and PET-MAD relaxed them, and then, with every mass set to 25 u, melted the middle of the stack at 5000 K, held it at 3200 K for 4.5 ps, cooled it to 1400 K in 9 ps and then to 100 K, and relaxed it. r²SCAN at 500 eV (PAW, Γ point, dipole correction) then relaxed it for up to 12 steps, towards 0.12 eV/Å. Atoms tagged 0 stayed where the potentials put them, and those tagged 2 moved as one body. The undoped stacks' and crystalline oxides' values were calculated beforehand in the DFT code, with the same PAW files. A threshold shift is the vacuum step of a blank, which is the same stack with a layer of HfO₂, less this stack's.", "check_against_measurements": "This method missed its check: for six elements, differences between mean shifts were 0.32 V off, where 0.25 was allowed and predicting no change gives 0.44. That supports a large change's direction, and not its size. The other quantities are unchecked. No measured shift was compared for In. No measured shift was compared for Pa.", "limits": "There is no silicon channel, gate metal or fixed charge, and the layer was put at the interface by hand. The potentials have no explicit long-range electrostatics. PET-MAD's energies favour large dipoles more than r²SCAN's do, so it probably exaggerates differences between layers. The slab's free faces can set its gap. The melt's height is fixed by an assumed volume for each oxide, which the added thickness mostly repeats.", "note": "This is one small glass. Its step scatters from glass to glass by 0.6 to 1.2 V, depending on the layer, so only the mean of many is a prediction. A state's shares are as the DFT code divides it among the atoms, and another division would give other shares.", "zero_of_the_shifts": "The blank only adds HfO₂ to HfO₂, which should shift nothing, yet its vacuum step lies 0.26 ± 0.05 V from that of the stack with no layer, for an unknown cause. So the zero of these shifts is unsure by about that much, and those from the blank were mostly more negative than the measured ones. This layer's mean shift is negative from the blank and positive from the stack with no layer, so the calculation doesn't show which way it moves a threshold.", "threshold_shift_of_all_cells_V": {"mean": -0.176, "standard_error": 0.06, "cells": 127, "mean_from_the_stack_with_no_layer": 0.085}, "r2SCAN": {"vacuum_step_hafnia_less_silica_eV": -2.412, "slab_gap_eV": 2.67, "highest_filled_state_shares": {"O": 0.95, "Si": 0.04, "Hf": 0.0, "Pa": 0.0, "In": 0.01}, "lowest_empty_state_shares": {"O": 0.09, "Si": 0.0, "Hf": 0.01, "Pa": 0.9, "In": 0.0}, "threshold_shift_V": 0.468, "largest_force_left_eV_per_angstrom": 0.115, "dopants": {"In": {"effective_coordination_number": 4.83, "oxygen_bond_angstrom": 2.13, "share_of_its_oxygens_on_Si": 0.5, "share_of_its_oxygens_on_Hf": 0.3}, "Pa": {"effective_coordination_number": 5.68, "oxygen_bond_angstrom": 2.207, "share_of_its_oxygens_on_Si": 0.37, "share_of_its_oxygens_on_Hf": 0.53}}, "Si_O_Si_bridges": 42, "oxygens_on_one_Si": 13, "O_O_bonds": 0}, "structure_from_the_learned_potentials": {"cell_angstrom": [10.5, 10.5, 30.0], "elements": "O O O O O Si Si O Si Si Si Si O O O O O O Si O O O Si O Si Si O Si Si O O O O O O Si O O O O Si O O O O Si Si Si O O O Si Si Si O O O O O O O Si O O O Si O O Si Si O O Hf Hf O Hf Hf O Hf O O O O O Hf O O O O Hf O O Hf Hf Hf Hf Hf O Hf O O Hf Hf O O O O O O O O Hf O O Hf O Hf O O O O O Hf O O Hf O O O O O Hf O O O O Hf O Hf O O O Hf O Pa O O O O In O O Pa In O O O O O Pa O Pa Pa O O O O O O Pa", "tags": "11100010101011010011110001001100010111001110101101010011110111000111000021212112221112111112212111112221211122222222222121111112212221112112122211111111111111111111111111", "positions_angstrom": [[7.584, 0.044, 10.694], [1.2, 7.847, 9.814], [9.446, 7.292, 14.473], [3.056, 2.138, 5.508], [9.836, 2.84, 7.8], [6.588, 8.017, 8.757], [8.099, 7.903, 13.812], [6.633, 6.939, 7.553], [2.738, 8.214, 9.53], [5.746, 5.693, 7.065], [5.243, 3.781, 11.502], [9.728, 3.36, 6.246], [9.944, 9.844, 10.537], [5.93, 10.192, 12.922], [7.892, 8.933, 8.603], [7.846, 1.314, 13.165], [4.562, 0.267, 6.675], [6.863, 2.815, 7.741], [6.33, 6.768, 11.702], [7.039, 8.151, 15.056], [6.076, 3.101, 12.675], [6.582, 7.442, 10.256], [1.737, 2.535, 6.341], [1.404, 1.349, 7.418], [3.181, 6.99, 6.921], [0.788, 6.298, 10.191], [0.522, 5.616, 8.75], [4.098, 9.515, 7.542], [1.864, 9.348, 12.932], [8.403, 9.349, 13.072], [2.936, 9.624, 8.693], [5.341, 8.984, 8.431], [10.031, 4.957, 6.371], [1.775, 10.313, 11.633], [1.696, 6.51, 6.52], [0.405, 0.528, 11.131], [3.625, 8.076, 10.859], [3.452, 6.091, 13.05], [3.284, 7.019, 8.555], [5.412, 4.876, 8.426], [7.399, 10.453, 12.332], [0.584, 1.608, 9.926], [5.82, 5.279, 11.375], [1.871, 3.975, 7.11], [3.673, 3.747, 11.902], [6.883, 3.196, 6.146], [2.587, 4.903, 12.234], [6.801, 2.375, 13.89], [3.531, 8.483, 6.419], [3.51, 0.49, 15.342], [0.426, 2.668, 5.386], [3.638, 7.648, 12.433], [5.512, 3.273, 8.541], [0.095, 1.511, 8.373], [10.092, 6.224, 11.237], [7.638, 6.837, 12.669], [2.112, 5.531, 10.813], [5.739, 1.69, 14.892], [6.562, 4.777, 6.016], [7.833, 3.312, 14.726], [0.906, 9.76, 14.134], [8.688, 10.038, 9.506], [9.449, 0.382, 8.275], [4.343, 6.039, 6.341], [8.344, 2.953, 5.538], [1.027, 2.94, 16.694], [5.481, 2.949, 10.12], [5.286, 7.581, 12.615], [0.892, 5.282, 7.211], [4.426, 1.811, 6.299], [4.299, 2.592, 7.722], [5.72, 2.302, 5.451], [7.39, 1.813, 24.184], [1.926, 5.276, 19.048], [2.137, 0.67, 24.604], [0.418, 8.097, 20.436], [3.89, 1.82, 24.184], [5.693, 9.398, 20.902], [0.268, 2.599, 20.59], [2.134, 5.923, 24.612], [0.387, 3.073, 22.605], [9.137, 8.363, 24.553], [5.584, 5.997, 17.093], [7.275, 9.41, 18.811], [3.929, 2.956, 20.44], [5.642, 0.669, 24.607], [7.557, 1.512, 18.675], [5.205, 6.899, 20.171], [8.342, 0.804, 16.083], [7.437, 2.68, 20.573], [7.437, 6.703, 18.987], [0.385, 5.598, 22.797], [3.885, 7.073, 24.182], [2.203, 0.442, 19.015], [9.138, 9.731, 23.075], [5.704, 5.355, 19.066], [7.513, 8.198, 20.443], [5.612, 4.199, 20.914], [9.112, 5.418, 19.349], [9.058, 4.203, 21.021], [9.135, 5.921, 24.614], [0.387, 1.816, 24.185], [5.639, 9.734, 23.079], [5.674, 1.627, 20.607], [5.637, 5.925, 24.611], [9.21, 6.894, 20.751], [3.843, 9.572, 19.005], [3.806, 3.878, 15.674], [7.39, 0.348, 22.786], [5.637, 3.112, 24.559], [9.138, 3.108, 24.567], [2.136, 9.737, 23.075], [2.134, 8.364, 24.547], [0.386, 8.324, 22.594], [7.388, 7.07, 24.184], [0.386, 0.351, 22.789], [9.137, 4.48, 23.092], [7.397, 3.071, 22.606], [5.634, 8.366, 24.553], [9.144, 8.291, 17.168], [3.888, 8.325, 22.595], [2.11, 1.872, 17.349], [4.241, 1.997, 16.569], [2.219, 4.212, 20.918], [4.069, 1.624, 18.71], [5.643, 0.194, 19.1], [9.942, 2.654, 17.134], [7.392, 8.32, 22.597], [3.886, 5.598, 22.798], [0.18, 10.337, 16.485], [3.891, 0.351, 22.791], [5.637, 4.486, 23.089], [2.139, 3.111, 24.559], [1.706, 7.777, 12.549], [2.188, 6.932, 20.382], [0.876, 2.469, 15.124], [0.386, 7.072, 24.181], [5.476, 0.206, 17.015], [3.776, 8.234, 20.513], [9.136, 0.664, 24.605], [3.852, 4.441, 18.923], [7.389, 5.597, 22.798], [2.134, 4.484, 23.088], [3.889, 3.073, 22.602], [10.062, 0.918, 14.583], [1.55, 4.446, 17.036], [8.638, 5.224, 17.122], [2.047, 9.5, 20.948], [2.226, 1.698, 20.56], [0.238, 6.323, 13.202], [0.923, 9.114, 18.655], [5.833, 3.179, 17.2], [5.102, 9.804, 14.955], [7.482, 6.98, 16.791], [1.346, 4.592, 13.192], [2.619, 6.773, 17.657], [7.436, 4.111, 19.084], [9.191, 9.366, 20.756], [0.23, 6.612, 18.728], [0.704, 7.851, 16.804], [1.473, 6.772, 15.273], [3.574, 5.882, 15.863], [9.145, 0.039, 17.993], [3.456, 9.115, 13.299], [0.226, 1.043, 19.133], [10.337, 1.236, 12.478], [4.175, 7.863, 15.568], [0.252, 4.077, 19.226], [9.062, 1.668, 20.942], [7.828, 3.15, 16.898]]}, "structure_after_r2SCAN": {"cell_angstrom": [10.5, 10.5, 30.0], "elements": "O O O O O Si Si O Si Si Si Si O O O O O O Si O O O Si O Si Si O Si Si O O O O O O Si O O O O Si O O O O Si Si Si O O O Si Si Si O O O O O O O Si O O O Si O O Si Si O O Hf Hf O Hf Hf O Hf O O O O O Hf O O O O Hf O O Hf Hf Hf Hf Hf O Hf O O Hf Hf O O O O O O O O Hf O O Hf O Hf O O O O O Hf O O Hf O O O O O Hf O O O O Hf O Hf O O O Hf O Pa O O O O In O O Pa In O O O O O Pa O Pa Pa O O O O O O Pa", "tags": "11100010101011010011110001001100010111001110101101010011110111000111000021212112221112111112212111112221211122222222222121111112212221112112122211111111111111111111111111", "positions_angstrom": [[7.61, 0.097, 10.623], [1.202, 7.862, 9.799], [9.428, 7.31, 14.422], [3.056, 2.138, 5.508], [9.836, 2.84, 7.8], [6.588, 8.017, 8.757], [8.111, 7.92, 13.697], [6.633, 6.939, 7.553], [2.741, 8.215, 9.512], [5.746, 5.693, 7.065], [5.212, 3.767, 11.448], [9.728, 3.36, 6.246], [9.951, 9.814, 10.512], [5.968, 10.154, 12.812], [7.892, 8.933, 8.603], [7.875, 1.285, 13.092], [4.562, 0.267, 6.675], [6.863, 2.815, 7.741], [6.306, 6.748, 11.674], [7.035, 8.226, 14.911], [6.058, 3.065, 12.588], [6.586, 7.444, 10.254], [1.737, 2.535, 6.341], [1.404, 1.349, 7.418], [3.181, 6.99, 6.921], [0.788, 6.317, 10.169], [0.522, 5.616, 8.75], [4.098, 9.515, 7.542], [1.852, 9.338, 12.858], [8.451, 9.332, 12.935], [2.936, 9.624, 8.693], [5.341, 8.984, 8.431], [10.031, 4.957, 6.371], [1.787, 10.31, 11.572], [1.696, 6.51, 6.52], [0.404, 0.508, 11.088], [3.653, 8.06, 10.824], [3.436, 6.068, 13.035], [3.284, 7.019, 8.555], [5.412, 4.876, 8.426], [7.43, 10.442, 12.236], [0.584, 1.611, 9.92], [5.779, 5.269, 11.35], [1.871, 3.975, 7.11], [3.648, 3.725, 11.858], [6.883, 3.196, 6.146], [2.572, 4.881, 12.189], [6.811, 2.343, 13.765], [3.531, 8.483, 6.419], [3.509, 0.49, 15.177], [0.426, 2.668, 5.386], [3.622, 7.633, 12.388], [5.512, 3.273, 8.541], [0.095, 1.511, 8.373], [10.087, 6.259, 11.218], [7.629, 6.802, 12.626], [2.113, 5.549, 10.792], [5.769, 1.645, 14.768], [6.562, 4.777, 6.016], [7.812, 3.33, 14.577], [0.854, 9.692, 14.045], [8.703, 10.033, 9.472], [9.449, 0.382, 8.275], [4.343, 6.039, 6.341], [8.344, 2.953, 5.538], [1.099, 2.988, 16.395], [5.47, 2.914, 10.1], [5.268, 7.555, 12.605], [0.892, 5.282, 7.211], [4.426, 1.811, 6.299], [4.299, 2.592, 7.722], [5.72, 2.302, 5.451], [7.384, 1.86, 23.882], [1.927, 5.318, 18.757], [2.131, 0.717, 24.302], [0.437, 8.105, 20.141], [3.884, 1.867, 23.882], [5.685, 9.415, 20.618], [0.267, 2.651, 20.298], [2.128, 5.971, 24.31], [0.381, 3.12, 22.303], [9.131, 8.41, 24.251], [5.608, 5.962, 16.799], [7.196, 9.372, 18.512], [3.92, 2.986, 20.157], [5.636, 0.717, 24.305], [7.566, 1.479, 18.476], [5.183, 6.918, 19.821], [8.388, 0.826, 16.002], [7.441, 2.683, 20.299], [7.428, 6.686, 18.731], [0.379, 5.646, 22.495], [3.879, 7.121, 23.88], [2.191, 0.481, 18.767], [9.132, 9.778, 22.773], [5.707, 5.331, 18.762], [7.475, 8.186, 20.138], [5.615, 4.235, 20.608], [9.136, 5.456, 19.068], [9.085, 4.223, 20.721], [9.129, 5.969, 24.312], [0.38, 1.863, 23.883], [5.633, 9.782, 22.777], [5.661, 1.662, 20.363], [5.631, 5.973, 24.309], [9.208, 6.929, 20.486], [3.824, 9.609, 18.745], [3.885, 3.861, 15.416], [7.384, 0.395, 22.484], [5.631, 3.159, 24.257], [9.132, 3.155, 24.265], [2.13, 9.784, 22.773], [2.128, 8.412, 24.245], [0.38, 8.372, 22.292], [7.382, 7.118, 23.882], [0.38, 0.399, 22.487], [9.131, 4.528, 22.79], [7.391, 3.118, 22.304], [5.627, 8.413, 24.251], [9.146, 8.322, 17.046], [3.882, 8.373, 22.293], [2.132, 1.939, 17.132], [4.255, 2.029, 16.332], [2.203, 4.257, 20.616], [4.063, 1.644, 18.474], [5.626, 0.22, 18.848], [10.002, 2.703, 16.745], [7.386, 8.367, 22.295], [3.88, 5.645, 22.496], [0.176, 10.313, 16.336], [3.885, 0.399, 22.489], [5.631, 4.533, 22.787], [2.133, 3.158, 24.257], [1.744, 7.763, 12.478], [2.19, 6.958, 20.1], [1.033, 2.418, 14.852], [0.379, 7.12, 23.879], [5.461, 0.18, 16.798], [3.78, 8.251, 20.221], [9.13, 0.712, 24.303], [3.839, 4.469, 18.622], [7.383, 5.645, 22.496], [2.128, 4.531, 22.786], [3.883, 3.12, 22.3], [10.09, 0.944, 14.527], [1.636, 4.489, 16.721], [8.649, 5.239, 16.869], [2.034, 9.533, 20.656], [2.222, 1.744, 20.304], [0.251, 6.315, 13.159], [0.934, 9.158, 18.4], [5.865, 3.156, 17.054], [5.076, 9.776, 14.794], [7.507, 6.986, 16.554], [1.338, 4.568, 13.148], [2.592, 6.831, 17.378], [7.479, 4.115, 18.812], [9.176, 9.403, 20.24], [0.238, 6.66, 18.442], [0.711, 7.951, 16.541], [1.45, 6.8, 15.07], [3.567, 5.865, 15.645], [9.121, -0.039, 17.927], [3.449, 9.131, 13.222], [0.23, 1.106, 18.859], [10.344, 1.192, 12.448], [4.185, 7.83, 15.366], [0.258, 4.106, 18.894], [9.077, 1.686, 20.689], [7.856, 3.149, 16.709]]}, "run_times": ["melt and quench of 2 cells with the learned potential PET-MAD, 64 runs (170 atoms): 4,447 to 6,312 s each on 4 vCPUs (AMD EPYC).", "r²SCAN relaxation, 128 runs (170 atoms): 335 to 3,341 s each on 16 vCPUs (AMD EPYC, Intel Xeon).", "HSE06 single point, 4 runs (170 atoms): 583 to 734 s each on 16 vCPUs (AMD EPYC)."]}